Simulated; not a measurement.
{"material": "amorphous SiO₂/largely crystalline HfO₂ with an oxide layer of 50% Sc and 50% W", "family": "dipole layers between amorphous silica and largely crystalline hafnia", "design": {"dopant": "W", "codopant": "Sc", "share": 50}, "added_cations_1e14_per_cm2": {"Sc": 3.63, "W": 3.63}, "method": "Learned potentials made this structure. NEP89 quenched the two films, and PET-MAD relaxed them, and then, with every mass set to 25 u, melted the middle of the stack at 5000 K, held it at 3200 K for 4.5 ps, cooled it to 1400 K in 9 ps and then to 100 K, and relaxed it. r²SCAN at 500 eV (PAW, Γ point, dipole correction) then relaxed it for up to 12 steps, towards 0.12 eV/Å. Atoms tagged 0 stayed where the potentials put them, and those tagged 2 moved as one body. The undoped stacks' and crystalline oxides' values were calculated beforehand in the DFT code, with the same PAW files. A threshold shift is the vacuum step of a blank, which is the same stack with a layer of HfO₂, less this stack's.", "check_against_measurements": "This method missed its check: for six elements, differences between mean shifts were 0.32 V off, where 0.25 was allowed and predicting no change gives 0.44. That supports a large change's direction, and not its size. The other quantities are unchecked. Measured with Sc alone, in other stacks: −0.05 V for a whole film of its oxide, with fixed charge taken out (Adachi et al., ECS Transactions 11(4), 157, 2007). No measured shift was compared for W.", "limits": "There is no silicon channel, gate metal or fixed charge, and the layer was put at the interface by hand. The potentials have no explicit long-range electrostatics. PET-MAD's energies favour large dipoles more than r²SCAN's do, so it probably exaggerates differences between layers. The slab's free faces can set its gap. The melt's height is fixed by an assumed volume for each oxide, which the added thickness mostly repeats.", "note": "This is one small glass. Its step scatters from glass to glass by 0.6 to 1.2 V, depending on the layer, so only the mean of many is a prediction. A state's shares are as the DFT code divides it among the atoms, and another division would give other shares.", "zero_of_the_shifts": "The blank only adds HfO₂ to HfO₂, which should shift nothing, yet its vacuum step lies 0.26 ± 0.05 V from that of the stack with no layer, for an unknown cause. So the zero of these shifts is unsure by about that much, and those from the blank were mostly more negative than the measured ones. This layer's mean shift is negative from the blank and positive from the stack with no layer, so the calculation doesn't show which way it moves a threshold.", "threshold_shift_of_all_cells_V": {"mean": -0.121, "standard_error": 0.074, "cells": 128, "mean_from_the_stack_with_no_layer": 0.144}, "r2SCAN": {"vacuum_step_hafnia_less_silica_eV": -1.994, "slab_gap_eV": 3.395, "highest_filled_state_shares": {"Si": 0.0, "O": 0.95, "Hf": 0.05, "Sc": 0.0, "W": 0.0}, "lowest_empty_state_shares": {"Si": 0.0, "O": 0.4, "Hf": 0.03, "Sc": 0.03, "W": 0.55}, "threshold_shift_V": 0.3, "largest_force_left_eV_per_angstrom": 0.043, "dopants": {"Sc": {"effective_coordination_number": 4.74, "oxygen_bond_angstrom": 2.082, "share_of_its_oxygens_on_Si": 0.22, "share_of_its_oxygens_on_Hf": 0.61}, "W": {"effective_coordination_number": 4.29, "oxygen_bond_angstrom": 1.818, "share_of_its_oxygens_on_Si": 0.17, "share_of_its_oxygens_on_Hf": 0.5}}, "Si_O_Si_bridges": 44, "oxygens_on_one_Si": 8, "O_O_bonds": 0}, "structure_from_the_learned_potentials": {"cell_angstrom": [10.5, 10.5, 30.0], "elements": "Si O O O O O Si O O O O O Si Si O Si O O O Si O O O Si O Si Si Si O O Si Si O Si Si Si O O O Si Si O Si O O Si O O O O O Si O Si O O O O Si O Si O Si O O O O O O O O O O O O O O O Hf Hf O O O O O Hf Hf Hf Hf O O O O O O O Hf O Hf Hf O Hf O Hf Hf O O O O O Hf O O O O O O Hf O O O Hf O O Hf Hf O Hf O O Hf O Hf Hf O Hf O O O O O O Hf Hf O O Sc W O O O W O O O O W Sc O O O O Sc O O Sc W O O O", "tags": "11011111001111111000010010000111011000100000100000101010101000101110011111122212122121211121221121222221222111211212211212111112221221221112221111111111111111111111111111", "positions_angstrom": [[0.143, 2.161, 11.841], [2.881, 9.129, 14.103], [5.498, 1.942, 7.895], [5.286, 7.629, 11.877], [0.951, 0.933, 12.435], [3.524, 7.909, 10.055], [2.472, 6.792, 9.529], [1.819, 3.737, 16.068], [8.62, 5.064, 6.795], [3.021, 6.167, 8.101], [3.555, 5.384, 17.241], [7.849, 3.891, 11.274], [4.899, 8.56, 10.629], [6.426, 3.568, 12.02], [4.197, 4.138, 14.906], [5.737, 4.685, 14.705], [5.498, 4.878, 11.632], [2.45, 4.68, 5.892], [6.457, 4.384, 8.124], [3.416, 8.642, 6.356], [3.221, 0.674, 7.535], [8.146, 5.855, 9.364], [1.993, 8.897, 7.152], [6.089, 3.212, 7.073], [7.607, 6.396, 11.91], [8.752, 9.887, 7.417], [2.376, 6.126, 6.586], [6.188, 8.374, 7.907], [5.011, 3.895, 6.069], [3.804, 1.647, 10.012], [0.911, 5.157, 11.601], [4.586, 1.179, 11.38], [9.232, 0.253, 6.118], [8.38, 5.39, 10.882], [0.962, 6.3, 14.511], [0.744, 7.982, 7.679], [3.233, 3.182, 7.888], [9.786, 8.64, 7.59], [1.071, 7.568, 9.21], [7.53, 5.58, 7.911], [8.826, 3.444, 6.696], [0.48, 1.343, 7.735], [0.002, 1.269, 6.176], [3.533, 9.895, 5.326], [2.114, 5.635, 10.617], [3.462, 3.5, 6.288], [7.404, 2.807, 6.225], [4.726, 8.61, 7.289], [8.807, 0.345, 8.736], [3.287, 2.171, 5.382], [5.735, 6.112, 13.895], [3.953, 1.818, 8.437], [9.026, 2.952, 15.806], [2.821, 0.724, 5.929], [0.987, 6.037, 12.946], [9.991, 2.781, 5.769], [5.914, 2.136, 11.484], [9.069, 2.975, 8.238], [6.024, 6.289, 12.321], [6.768, 6.92, 7.489], [9.789, 1.638, 8.795], [0.836, 6.633, 6.748], [3.016, 4.773, 15.824], [7.237, 9.408, 7.243], [4.844, 10.09, 11.132], [10.231, 1.911, 10.308], [10.422, 5.389, 15.413], [3.229, 7.18, 5.675], [1.272, 0.677, 5.415], [0.969, 3.567, 11.946], [9.328, 2.214, 12.879], [6.067, 8.498, 9.504], [1.203, 4.044, 18.742], [9.071, 5.212, 20.999], [9.077, 1.884, 20.978], [10.158, 5.378, 24.625], [2.101, 5.384, 24.664], [7.669, 3.636, 22.856], [2.704, 5.394, 19.265], [0.953, 0.129, 24.245], [6.639, 6.878, 18.667], [10.195, 3.628, 22.668], [2.102, 8.878, 24.664], [3.723, 3.538, 19.139], [4.902, 5.39, 24.606], [0.021, 0.164, 20.532], [3.533, 8.883, 23.13], [10.489, 3.689, 20.557], [0.009, 3.801, 17.014], [3.829, 8.975, 20.922], [4.904, 1.889, 24.608], [1.449, 7.062, 19.034], [10.195, 7.13, 22.668], [4.944, 7.135, 22.648], [1.093, 1.99, 20.577], [2.462, 6.113, 15.047], [8.786, 5.386, 23.152], [4.38, 10.425, 18.59], [8.785, 1.886, 23.152], [0.953, 7.131, 24.247], [7.671, 7.138, 22.857], [6.194, 0.138, 24.24], [4.902, 8.887, 24.604], [2.562, 8.755, 19.274], [0.954, 3.63, 24.247], [2.415, 0.13, 22.846], [4.942, 3.633, 22.651], [1.117, 8.869, 20.756], [7.933, 7.248, 15.516], [1.173, 5.343, 20.859], [6.195, 3.637, 24.239], [9.283, 0.156, 18.887], [6.378, 1.917, 20.833], [7.342, 5.388, 24.669], [3.852, 1.71, 20.925], [2.417, 3.633, 22.849], [10.158, 8.886, 24.624], [8.028, 8.886, 19.212], [0.555, 1.908, 17.521], [2.104, 1.879, 24.664], [9.198, 3.535, 18.906], [6.195, 7.138, 24.236], [6.39, 5.395, 20.771], [6.669, 3.656, 19.054], [5.34, 7.088, 20.543], [7.909, 5.322, 19.29], [9.012, 7.139, 19.475], [3.534, 1.882, 23.132], [7.345, 1.889, 24.674], [7.667, 0.139, 22.858], [5.181, 3.583, 20.531], [7.342, 8.889, 24.67], [3.533, 5.385, 23.132], [5.193, 0.163, 20.611], [2.414, 7.133, 22.845], [8.785, 8.888, 23.151], [9.072, 9.125, 20.991], [2.102, 8.808, 17.114], [6.796, 1.648, 17.272], [4.942, 0.136, 22.651], [10.162, 1.88, 24.621], [10.193, 0.126, 22.665], [0.103, 7.08, 20.632], [7.807, 1.97, 19.351], [9.971, 5.462, 10.987], [2.202, 0.453, 15.793], [0.485, 0.0, 17.094], [8.872, 1.632, 14.591], [6.53, 3.639, 13.681], [4.029, 7.167, 18.983], [3.773, 1.372, 12.732], [5.881, 0.15, 17.382], [9.615, 8.516, 17.329], [3.852, 5.41, 20.964], [9.971, 0.395, 15.235], [7.317, 0.928, 14.589], [9.441, 7.054, 16.264], [2.233, 2.098, 18.958], [4.73, 0.116, 15.936], [6.434, 8.75, 20.586], [1.584, 0.046, 18.961], [4.526, 8.057, 16.185], [2.319, 0.636, 13.72], [6.935, 9.254, 17.213], [6.248, 5.057, 16.178], [5.328, 6.507, 17.169], [3.287, 9.323, 15.813], [6.763, 0.173, 19.23], [9.181, 5.608, 17.459], [0.254, 7.704, 14.98]]}, "structure_after_r2SCAN": {"cell_angstrom": [10.5, 10.5, 30.0], "elements": "Si O O O O O Si O O O O O Si Si O Si O O O Si O O O Si O Si Si Si O O Si Si O Si Si Si O O O Si Si O Si O O Si O O O O O Si O Si O O O O Si O Si O Si O O O O O O O O O O O O O O O Hf Hf O O O O O Hf Hf Hf Hf O O O O O O O Hf O Hf Hf O Hf O Hf Hf O O O O O Hf O O O O O O Hf O O O Hf O O Hf Hf O Hf O O Hf O Hf Hf O Hf O O O O O O Hf Hf O O Sc W O O O W O O O O W Sc O O O O Sc O O Sc W O O O", "tags": "11011111001111111000010010000111011000100000100000101010101000101110011111122212122121211121221121222221222111211212211212111112221221221112221111111111111111111111111111", "positions_angstrom": [[0.401, 2.025, 11.756], [3.439, 9.026, 14.032], [5.498, 1.942, 7.895], [5.44, 7.505, 11.862], [1.187, 0.744, 12.25], [3.564, 7.862, 10.124], [2.509, 6.789, 9.52], [2.457, 3.691, 16.068], [8.62, 5.064, 6.795], [3.021, 6.167, 8.101], [4.204, 5.423, 17.103], [7.97, 3.766, 11.093], [4.965, 8.484, 10.67], [6.626, 3.45, 11.966], [4.785, 3.988, 14.897], [6.291, 4.568, 14.657], [5.665, 4.765, 11.694], [2.45, 4.68, 5.892], [6.457, 4.384, 8.124], [3.416, 8.642, 6.356], [3.221, 0.674, 7.535], [8.275, 5.821, 9.311], [1.993, 8.897, 7.152], [6.089, 3.212, 7.073], [7.8, 6.281, 11.827], [8.752, 9.887, 7.417], [2.376, 6.126, 6.586], [6.188, 8.374, 7.907], [5.011, 3.895, 6.069], [3.874, 1.59, 10.019], [1.106, 4.995, 11.522], [4.652, 1.114, 11.388], [9.232, 0.253, 6.118], [8.545, 5.269, 10.792], [1.516, 6.163, 14.393], [0.744, 7.982, 7.679], [3.233, 3.182, 7.888], [9.786, 8.64, 7.59], [1.106, 7.57, 9.214], [7.53, 5.58, 7.911], [8.826, 3.444, 6.696], [0.48, 1.343, 7.735], [0.002, 1.269, 6.176], [3.533, 9.895, 5.326], [2.23, 5.538, 10.504], [3.462, 3.5, 6.288], [7.404, 2.807, 6.225], [4.726, 8.61, 7.289], [8.807, 0.345, 8.736], [3.287, 2.171, 5.382], [6.164, 6.023, 13.902], [3.953, 1.818, 8.437], [9.678, 2.817, 15.801], [2.821, 0.724, 5.929], [1.291, 5.87, 12.858], [9.991, 2.781, 5.769], [6.008, 2.034, 11.505], [9.069, 2.975, 8.238], [6.241, 6.192, 12.3], [6.768, 6.92, 7.489], [9.789, 1.638, 8.795], [0.836, 6.633, 6.748], [3.629, 4.726, 15.741], [7.237, 9.408, 7.243], [4.888, 10.007, 11.192], [10.298, 1.882, 10.285], [11.024, 5.29, 15.372], [3.229, 7.18, 5.675], [1.272, 0.677, 5.415], [1.253, 3.412, 11.848], [9.654, 2.141, 12.886], [6.088, 8.476, 9.505], [1.946, 4.035, 18.646], [9.93, 5.189, 20.934], [9.936, 1.829, 20.899], [11.054, 5.336, 24.548], [2.997, 5.342, 24.588], [8.565, 3.593, 22.78], [3.491, 5.365, 19.174], [1.849, 0.086, 24.168], [7.383, 6.772, 18.586], [11.091, 3.585, 22.591], [2.998, 8.835, 24.588], [4.48, 3.506, 19.04], [5.799, 5.348, 24.529], [0.878, 0.142, 20.45], [4.429, 8.84, 23.053], [11.323, 3.662, 20.482], [0.663, 3.757, 16.975], [4.688, 8.925, 20.835], [5.8, 1.847, 24.531], [2.241, 7.051, 18.956], [11.091, 7.087, 22.592], [5.84, 7.092, 22.571], [1.944, 1.972, 20.435], [3.043, 5.965, 14.827], [9.682, 5.343, 23.076], [5.213, 10.377, 18.517], [9.682, 1.843, 23.075], [1.849, 7.088, 24.17], [8.567, 7.095, 22.78], [7.09, 0.096, 24.163], [5.799, 8.845, 24.527], [3.39, 8.723, 19.19], [1.851, 3.587, 24.17], [3.311, 0.088, 22.77], [5.839, 3.591, 22.575], [1.975, 8.853, 20.675], [8.54, 7.174, 15.517], [2.014, 5.319, 20.774], [7.092, 3.594, 24.162], [10.131, 0.084, 18.8], [7.228, 1.883, 20.783], [8.239, 5.345, 24.592], [4.747, 1.693, 20.882], [3.314, 3.591, 22.773], [11.054, 8.844, 24.547], [8.854, 8.87, 19.141], [1.245, 1.853, 17.448], [3.001, 1.837, 24.587], [9.975, 3.505, 18.859], [7.092, 7.095, 24.16], [7.232, 5.368, 20.756], [7.444, 3.625, 19.008], [6.163, 7.042, 20.44], [8.679, 5.288, 19.27], [9.791, 7.102, 19.414], [4.43, 1.84, 23.056], [8.242, 1.847, 24.598], [8.563, 0.097, 22.781], [5.961, 3.528, 20.448], [8.239, 8.846, 24.593], [4.43, 5.342, 23.055], [6.051, 0.118, 20.535], [3.311, 7.09, 22.768], [9.681, 8.846, 23.074], [9.948, 9.076, 20.91], [2.912, 8.747, 17.04], [7.523, 1.641, 17.285], [5.838, 0.093, 22.574], [11.059, 1.837, 24.544], [11.09, 0.084, 22.588], [0.914, 7.064, 20.542], [8.593, 1.937, 19.3], [10.131, 5.27, 10.976], [2.883, 0.375, 15.732], [1.238, -0.069, 17.061], [9.495, 1.498, 14.608], [6.99, 3.521, 13.587], [4.819, 7.119, 18.886], [3.841, 1.3, 12.749], [6.647, 0.112, 17.27], [10.337, 8.466, 17.227], [4.695, 5.366, 20.864], [10.837, 0.391, 15.03], [8.032, 0.64, 14.866], [10.085, 6.991, 16.196], [2.95, 2.105, 18.725], [5.456, 0.079, 15.854], [7.284, 8.693, 20.51], [2.399, 0.023, 18.841], [5.246, 7.999, 16.009], [2.454, 0.38, 13.682], [7.664, 9.178, 17.18], [6.897, 4.931, 16.094], [6.077, 6.471, 17.04], [4.021, 9.287, 15.686], [7.602, 0.131, 19.156], [9.875, 5.572, 17.41], [0.853, 7.592, 14.862]]}, "run_times": ["melt and quench of 2 cells with the learned potential PET-MAD, 64 runs (170 atoms): 4,254 to 5,451 s each on 4 vCPUs (AMD EPYC).", "r²SCAN relaxation, 128 runs (170 atoms): 150 to 1,060 s each on 16 vCPUs (AMD EPYC, Intel Xeon).", "HSE06 single point, 4 runs (170 atoms): 448 to 1,343 s each on 16 vCPUs (AMD EPYC, Intel Xeon)."]}